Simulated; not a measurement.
{"formula": "Ga2Al3O8", "space_group": "C2/m", "property": "surface energy and work function", "of": {"face": "(1 1 1)", "termination": "O, with O at 0.15 Å and Al at 0.48 Å beneath it as cut"}, "method": {"name": "r²SCAN on a slab", "program": "dft", "known_error": "In our r²SCAN tests on four faces of Fe and Ni, work functions were 0.25 to 1.0 eV too low, and Fe's mean surface energy matched measurement; other magnets' are untested."}, "notes": ["The slab was started in the crystal's magnetic order, and no other was tried at the face.", "The surface stress is rough: in our test on one face of a metal, it went from 0.8 to 1.9 N/m with the mesh and the thickness.", "The cut breaks 9.6 Al–O (1.88 to 1.96 Å) and 4.8 Ga–O (1.86 Å) bonds per nm², for the two new faces together.", "The slab is bare and stoichiometric. A learned potential (PET-OMat) chose its cut and starting positions, from which r²SCAN relaxed it. A reconstruction may have been missed, and no other thickness was tried.", "The remaining notes are on the crystal's structure and ground state.", "r²SCAN can give a metal moments that are too large, or that the real one lacks, and can choose the wrong order."], "caution": "Some of these results are doubtful; see the notes after them.", "structure": {"cell": {"a": 9.738, "b": 5.708, "c": 4.899, "beta": 111.75}, "sites": [["Ga", "4i", 0.3152, 0, 0.8567], ["Al", "2a", 0, 0, 0], ["Al", "4h", 0, 0.2595, 0.5], ["O", "4i", 0.1103, 0, 0.7439], ["O", "4i", 0.3874, 0, 0.2647], ["O", "8j", 0.1095, 0.2364, 0.2554]], "relaxed_in": "r²SCAN", "starting_structure": "a calculated one from the Alexandria database", "slab": {"atoms": 52, "thickness_A": 12.1, "surface_cell": {"a": 5.64, "b": 7.52, "gamma": 79.9}}}, "values": {"surface_energy_J_per_m2": 0.79, "work_function_eV": null, "tensile_surface_stress_averaged_over_directions_N_per_m": 1.5, "outer_atoms_move_out_from_slab_middle_A": {"O": -0.09}}, "ground_state": {"method": "r²SCAN", "program": "dft", "energy_above_hull_meV_per_atom": 94, "magnetic_order": "ferromagnetic"}, "notes_on_the_results": {"notes": ["The crystal has next to no gap, but the slab has one of 0.21 eV, and its Fermi level is taken at the middle of that. So its levels are unreliable, and aren't given as values.", "Relaxing forms new Ga–O bonds of 1.98 Å in place of severed ones.", "It moves Ga atoms by up to 1.3 Å, so the values are of a face that has rearranged, and may no longer end as it was cut.", "The remaining notes are on the crystal's structure and ground state.", "The crystal's carriers and moments are those of holes in its anions' p bands. A functional without exact exchange spreads such holes too far, and so can a hybrid on the same symmetric structure. A real crystal would probably trap them, on single anions or in bonds between two, and not be a magnetic metal."]}, "run_times": {"this_property": ["The learned potential PET-OMat, first guess at the structure, which DFT may not use (13 atoms): 13 s on 4 vCPUs (AMD EPYC).", "The learned potential PET-OMat, screening and relaxations of candidate slabs, 4 runs: from 72 s (at most 200 atoms, 2 faces) to 4.5 min (at most 96 atoms, 12 faces) on 16 vCPUs (AMD EPYC), summing to 9.2 min.", "r²SCAN relaxation in a fixed cell, 4 runs (spin-polarised, cell with vacuum): from 1.9 min (39 atoms, 56 k-points, 6 steps) to 3.1 min (39 atoms, 49 k-points, 11 steps) on 16 vCPUs, summing to 9.4 min.", "r²SCAN single point, 8 runs (spin-polarised): from 15 s (13 atoms, 1,500 k-points) to 3.5 min (52 atoms, 80 k-points, cell with vacuum) on 16 vCPUs, summing to 17 min.", "r²SCAN single point with band energies, 2 runs (spin-polarised, cell with vacuum): 2.3 min (52 atoms, 80 k-points, bands at 29 k-points) and 3.3 min (78 atoms, 60 k-points, bands at 22 k-points) on 16 vCPUs.", "Together these used 11 vCPU-hours.", "These runs were for 4 cuts of its faces together."]}}